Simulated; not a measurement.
{"material": "amorphous Zr₅₄Ta₂₇Ti₁₉ oxide", "nominal_atomic_percent": {"O": 68.1, "Ta": 8.61, "Ti": 6.06, "Zr": 17.22}, "how_its_cells_were_made": "The learned potential PET-MAD-S 1.6 cooled 6 melts of about 98 atoms (starting temperature 4100 to 4500 K) at 89 to 99 K/ps, with its pressure corrected to DFT's, to 45% of their starting temperature, and then to 300 K in a few ps. VASP, in r²SCAN+rVV10 without spin, then relaxed each glass's atoms and volume at 0 K. Springs kept the hot anions from pairing. So fast a quench leaves more disorder than a real glass has, and the composition may really crystallise or unmix.", "cell": "Number 1 of 6. One cell's values scatter about the glass's.", "atoms_in_the_cell": {"O": 66, "Ta": 8, "Ti": 6, "Zr": 17}, "structure": {"method": "A learned potential's quench, last relaxed in r²SCAN+rVV10 by our DFT code.", "cubic_cell_side_angstrom": 10.76, "positions_angstrom": {"O": [[5.55, 2.85, 7.21], [2.8, 4.04, 2.44], [3.22, 3.82, 7.59], [2.41, 8.49, 0.08], [10.19, 5.26, 6.84], [6.27, 8.92, 6.42], [1.22, 8.04, 5.11], [4.54, 6.12, 1.61], [3.71, 8.56, 6.06], [0.98, 2.89, 6.04], [4.31, 2.6, 9.99], [6.58, 5.15, 0.27], [8.24, 10.66, 10.13], [7.46, 1.22, 2.78], [1.59, 6.48, 1.9], [7.45, 8.26, 4.33], [7.41, 2.08, 0.15], [8.01, 9.61, 1.67], [3.68, 3.52, 4.98], [3.51, 6.82, 3.99], [9.78, 2.55, 10.29], [5.27, 3.36, 2.09], [2.11, 6.31, 7.5], [0.5, 1.11, 4.05], [5.96, 5.58, 4.1], [5.42, 0.52, 4.89], [10.03, 8.58, 9.63], [8.12, 0.41, 5.63], [0.39, 3.97, 3.2], [1.64, 3.24, 0.41], [8.29, 9.47, 7.71], [1.56, 8.93, 8.05], [1.27, 6.32, 9.85], [7.11, 6.95, 1.93], [10.04, 9.29, 3.56], [2.51, 0.86, 0.25], [4.81, 8.86, 3.44], [0.75, 3.52, 8.67], [7.22, 5.19, 6.7], [0.01, 0.2, 0.51], [9.57, 8.08, 6.23], [5.64, 10.73, 10.09], [2.26, 9.49, 2.9], [4.1, 6.63, 9.54], [9.05, 2.7, 7.3], [9.38, 6.49, 3.6], [6.8, 8.14, 9.57], [4.02, 9.21, 8.77], [4.75, 0.52, 1.65], [7.63, 3.49, 9.04], [4.57, 6.22, 6.22], [8.89, 5.61, 9.34], [4.76, 8.58, 0.91], [2.41, 1.15, 8.36], [2.88, 1.58, 2.98], [9.26, 2.78, 4.53], [4.75, 0.54, 7.39], [1.48, 5.4, 5.28], [9.8, 7.87, 1.26], [6.58, 2.87, 5.0], [10.09, 4.96, 0.84], [7.82, 4.1, 2.29], [2.64, 0.02, 5.22], [10.2, 0.69, 8.45], [7.12, 0.9, 7.97], [0.14, 10.41, 6.06]], "Ta": [[0.84, 10.0, 4.17], [8.58, 4.58, 7.69], [2.75, 6.93, 5.73], [5.98, 5.05, 2.25], [1.46, 4.39, 7.25], [1.13, 4.67, 1.69], [8.47, 1.65, 9.1], [9.52, 9.66, 0.42]], "Ti": [[4.05, 2.27, 8.29], [8.44, 7.83, 2.74], [8.02, 9.31, 5.85], [2.58, 7.53, 9.24], [7.77, 2.73, 3.59], [6.29, 1.36, 6.21]], "Zr": [[1.97, 2.97, 4.13], [8.3, 4.0, 0.23], [5.69, 7.01, 10.69], [5.24, 4.34, 5.82], [2.99, 10.22, 7.15], [10.08, 1.59, 5.83], [0.93, 1.73, 9.92], [10.45, 6.59, 5.19], [6.76, 0.42, 1.06], [3.24, 7.72, 2.13], [5.49, 7.67, 4.87], [3.55, 2.47, 1.23], [3.78, 10.09, 10.66], [10.25, 6.64, 10.44], [4.01, 10.73, 3.64], [10.34, 9.42, 7.76], [6.31, 9.71, 8.46]]}}, "density": {"method": "The volume that VASP's r²SCAN+rVV10 gave after the learned potential's quench.", "known_error": "It was 4% from the measured density (root mean square) in 45 oxide glasses and dense films.", "g_per_cm3": 5.79}, "thermal_conductivity": {"method": "Calculated by the harmonic theory of Allen and Feldman, in r²SCAN+rVV10 without spin, by our plane-wave PAW DFT code. That relaxed the cell's atoms again at its volume, to 0.003 eV/Å, and found its force constants by perturbation theory, at 500 eV and Γ. They were interpolated to 4×4×4 wavevectors, with the long-ranged forces of the Born charges. A mode's diffusivity sums its couplings to the others by the heat flux, and we gave that sum's delta function a Gaussian's standard deviation of 1.2 meV, which is four spacings of the lower half of the modes. The modes have Bose–Einstein statistics, and the structure is frozen at every temperature. Anharmonicity, the long free paths of sound waves, any electrons' heat and a film's interfaces are left out.", "known_error": "It usually reads low, and it failed its check on films. For about 55 bulk oxide glasses at room temperature, it gave a median 0.8 of the measured value, and 0.65 to 1.1 for eight in ten. About a quarter of those were measured as diffusivities, which we multiplied by our own heat capacities. For 19 oxide and nitride films the median was 0.8 too, but that range was 0.5 to 1.6, and it predicted the changes between one laboratory's films no better than assuming none. In–Zn and In–Ga–Zn oxides read 0.45 to 0.75, and no oxide of Hf or Zr could be checked. Other temperatures are nearly unchecked, and the cold values can be much lower still, as Si₃N₄'s was at 100 K.", "at_300_k_w_per_m_k": 0.877, "along_x_y_and_z_at_300_k_w_per_m_k": [0.873, 0.861, 0.898], "by_temperature_w_per_m_k": {"100 K": 0.414, "150 K": 0.586, "200 K": 0.714, "250 K": 0.808, "300 K": 0.877, "400 K": 0.966, "500 K": 1.02, "600 K": 1.05}}, "dielectric_response": {"method": "Perturbation theory in r²SCAN+rVV10 by our DFT code, on a shifted 2×2×2 mesh, with the ions' part from the harmonic modes at Γ. One soft mode can dominate that part in a cell.", "known_error": "These weren't themselves checked against measurements. In 356 oxide cells both constants were a median 2% above those of a method in VASP, whose static constant erred by about 25% against measured oxides. That one was 1.6 to 1.8 times too high for five of nine films with much La or Zr, and only 0.4 to 0.6 of the four highest measured constants, those of Nb₂O₅, SrTa₂O₆, LaLuO₃ and a bismuth borate.", "electronic_dielectric_constant": 4.58, "static_dielectric_constant": 20.2, "mean_born_charges_e": {"O": -2.52, "Ta": 5.73, "Ti": 4.85, "Zr": 5.36}}, "run_times": ["r²SCAN+rVV10 relaxation, perturbation theory with a field and Allen–Feldman sums in our DFT code (97 atoms): 550 s on 16 vCPUs (AMD EPYC)."]}